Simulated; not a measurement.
{"material": "amorphous Ga₄₆Zn₃₈Ge₁₆ oxide", "family": "amorphous oxide semiconductors", "design": {"base": "Ga", "second": "Zn", "second_percent": 38, "third": "Ge", "third_percent": 16, "fourth": null, "fourth_percent": 0}, "nominal_atomic_percent": {"Ga": 19.25, "Ge": 6.69, "O": 58.16, "Zn": 15.9}, "method": "One cell of this glass, which learned potentials quenched from the melt and DFT then relaxed. One cell's values scatter about the glass's. Springs kept the hot anions from pairing. So fast a quench leaves more disorder than a real glass has, and the composition may really crystallise or unmix. VASP then calculated the cells in r²SCAN+rVV10 at one k-point, without spin. A cell counts as relaxed if no force is over 0.15 eV/Å. A learned potential proposes how the ions follow a strain or a field, and directions in which it slides are pinned. That can leave one cell's modulus a fifth too high. The moduli are Voigt's averages, an upper bound. Neighbours are counted within 1.32 times the cation's usual distance to its three nearest anions, and their means are over the cations. The mean bond length averages each kind of bond's median. The formation energy is from the elements' crystals and molecules, whose runs had their own cutoff and k-meshes, with no correction. The electrons' responses are plain r²SCAN's. The spectrum is of independent electrons on a finer mesh, with the empty bands raised by HSE06's shift. Tauc's line is fitted where α is 30,000 to 200,000 per cm, and no gap is given where it ends well below the cells' lowest transitions. The index is at 633 nm, from ε∞ in a finite field, with that spectrum's dispersion.", "check_against_measurements": {"summary": "Against measurements on dense films and bulk glasses of oxides and oxynitrides, this method's mean error, and its root-mean-square error in a change, were: density 1% low and 5% (45 cases); Young's modulus 18% low and 21% (29 cases); index 1% high and 3% (34 cases); dielectric constant κ 3% low and 37% (76 cases); Tauc gap 13% low and 23% (31 cases, and 1 with no value). Over amorphous materials of all sorts, they were 1% high and 2% for 50 bond lengths, and 1% high and 13% for 53 coordination numbers. No formation energy or thermal conductivity was compared.", "properties": {"density": {"bar": "met", "least_change_taken_as_resolved": "12%"}, "Young's modulus": {"bar": "missed, with an error in a change of 21% (23% among films), against a bar of 11% and 64% for predicting no change", "least_change_taken_as_resolved": "26%"}, "refractive index": {"bar": "missed, with an error in a change of 4.1% among films, against a bar of 3.5% and 19% for predicting no change", "least_change_taken_as_resolved": "7%"}, "dielectric constant κ": {"bar": "missed, with an error in a change of 37% (45% among films), against a bar of 15% and 90% for predicting no change", "least_change_taken_as_resolved": "57%"}, "mean bond length": {"bar": "missed, with an error in a change of 2.7% among films, against a bar of 2% and 22% for predicting no change", "least_change_taken_as_resolved": "4%"}, "mean coordination number": {"bar": "missed, with an error in a change of 13% (15% among films), against a bar of 10% and 69% for predicting no change", "least_change_taken_as_resolved": "17%"}}}, "atoms_in_the_cell": {"Ga": 20, "Ge": 7, "O": 61, "Zn": 17}, "density_g_per_cm3": 5.291, "youngs_modulus_gpa": 106.896, "mean_coordination": 4.477, "mean_bond_length_angstrom": 1.917, "formation_energy_ev_per_atom": -1.818, "static_dielectric_constant": 11.616, "refractive_index": 1.92, "bulk_modulus_gpa": 108.045, "shear_modulus_gpa": 40.033, "electronic_dielectric_constant": 3.567, "hse06_gap_between_levels_at_gamma_ev": 3.079, "failures": [], "structure_from_the_learned_potential": {"cubic_cell_side_angstrom": 10.799, "positions_angstrom": {"Ga": [[9.223, 9.181, 9.442], [9.809, 1.674, 2.225], [7.865, 8.666, 6.36], [0.509, 7.538, 5.616], [1.831, 7.188, 0.556], [6.91, 9.964, 1.048], [10.657, 5.954, 9.352], [10.474, 1.213, 8.813], [4.031, 3.563, 6.647], [2.232, 5.952, 3.522], [1.712, 1.05, 6.424], [7.907, 0.689, 7.461], [2.731, 6.327, 8.038], [4.942, 0.616, 6.562], [8.91, 6.028, 6.914], [4.46, 7.471, 9.971], [1.794, 2.466, 3.807], [7.446, 7.895, 3.221], [6.867, 2.336, 1.597], [7.503, 4.672, 3.794]], "Ge": [[3.676, 3.788, 1.761], [8.8, 5.615, 1.268], [5.004, 2.308, 3.975], [3.265, 8.865, 7.057], [7.337, 3.748, 6.967], [2.399, 2.14, 10.115], [2.228, 9.826, 4.105]], "O": [[2.799, 9.96, 2.476], [6.676, 8.201, 4.982], [6.181, 7.9, 9.81], [8.701, 1.561, 8.948], [2.687, 4.668, 7.197], [1.64, 6.264, 9.663], [6.032, 8.592, 2.03], [0.856, 2.479, 9.406], [8.554, 9.374, 3.29], [7.899, 9.6, 8.191], [7.515, 5.278, 0.124], [4.542, 5.072, 1.01], [2.749, 4.133, 3.229], [10.76, 1.153, 7.007], [8.029, 2.292, 6.356], [3.21, 8.404, 8.916], [9.495, 7.599, 6.025], [3.754, 6.916, 3.56], [7.963, 4.858, 5.654], [8.832, 7.266, 1.833], [3.462, 9.28, 5.21], [10.693, 10.241, 9.271], [8.474, 9.635, 0.236], [8.174, 4.491, 8.324], [5.673, 4.132, 7.482], [4.852, 3.724, 5.021], [3.636, 7.714, 0.769], [2.463, 0.43, 10.544], [6.122, 1.084, 7.939], [10.562, 5.437, 7.552], [2.214, 10.305, 7.41], [10.172, 5.07, 0.154], [9.01, 4.656, 2.715], [1.249, 0.403, 4.665], [1.41, 6.001, 1.867], [7.385, 6.985, 7.439], [2.359, 3.309, 0.676], [4.153, 7.176, 6.749], [6.646, 6.169, 3.184], [8.214, 10.448, 5.896], [4.768, 2.458, 2.086], [0.989, 5.921, 4.858], [4.897, 9.704, 7.254], [6.811, 0.581, 2.201], [9.425, 7.335, 9.336], [3.356, 1.567, 3.995], [1.716, 7.688, 7.016], [5.739, 0.952, 4.916], [8.676, 2.429, 1.021], [0.79, 8.741, 4.22], [9.236, 1.307, 3.951], [3.917, 2.618, 9.411], [3.463, 1.779, 6.757], [0.99, 2.861, 5.43], [6.34, 2.823, 10.627], [6.745, 3.04, 3.375], [0.53, 2.685, 2.49], [5.447, 10.405, 10.686], [10.579, 10.779, 2.033], [0.802, 8.667, 0.483], [4.379, 5.846, 9.085]], "Zn": [[4.843, 7.679, 4.919], [0.983, 4.56, 6.282], [1.741, 9.723, 9.301], [10.142, 10.258, 4.038], [0.645, 4.245, 1.391], [5.074, 4.239, 10.022], [8.208, 3.237, 9.989], [1.412, 10.452, 1.169], [5.043, 6.64, 2.111], [7.484, 0.247, 4.098], [5.388, 1.348, 9.77], [5.639, 6.221, 7.511], [7.583, 6.623, 9.535], [4.321, 9.515, 1.419], [6.013, 9.591, 8.872], [9.878, 2.096, 5.556], [9.798, 8.957, 1.546]]}}, "structure_relaxed_by_dft": {"cubic_cell_side_angstrom": 10.779, "positions_angstrom": {"Ga": [[9.22, 9.156, 9.424], [9.78, 1.671, 2.213], [7.858, 8.65, 6.356], [0.499, 7.523, 5.603], [1.835, 7.183, 0.556], [6.898, 9.928, 1.025], [10.647, 5.92, 9.341], [10.438, 1.229, 8.795], [4.022, 3.531, 6.674], [2.227, 5.943, 3.523], [1.688, 1.045, 6.413], [7.901, 0.686, 7.436], [2.73, 6.31, 8.029], [4.925, 0.59, 6.535], [8.886, 6.015, 6.938], [4.47, 7.472, 9.965], [1.794, 2.446, 3.797], [7.441, 7.875, 3.222], [6.832, 2.325, 1.582], [7.495, 4.65, 3.802]], "Ge": [[3.675, 3.786, 1.758], [8.786, 5.588, 1.279], [5.005, 2.296, 3.97], [3.251, 8.84, 7.044], [7.316, 3.737, 6.96], [2.396, 2.165, 10.065], [2.224, 9.809, 4.082]], "O": [[2.789, 9.953, 2.452], [6.665, 8.197, 4.975], [6.196, 7.918, 9.849], [8.663, 1.572, 8.938], [2.677, 4.645, 7.204], [1.652, 6.242, 9.655], [6.022, 8.568, 2.034], [0.845, 2.509, 9.365], [8.554, 9.355, 3.289], [7.893, 9.586, 8.171], [7.492, 5.256, 0.136], [4.555, 5.068, 1.016], [2.75, 4.122, 3.233], [10.707, 1.135, 6.985], [8.01, 2.288, 6.335], [3.212, 8.392, 8.905], [9.468, 7.58, 6.021], [3.745, 6.916, 3.555], [7.934, 4.859, 5.655], [8.828, 7.243, 1.837], [3.458, 9.278, 5.199], [10.676, 10.238, 9.253], [8.479, 9.612, 0.24], [8.166, 4.495, 8.309], [5.661, 4.122, 7.498], [4.857, 3.702, 5.041], [3.635, 7.713, 0.784], [2.463, 0.454, 10.506], [6.106, 1.071, 7.914], [10.548, 5.41, 7.544], [2.201, 10.284, 7.397], [10.146, 5.036, 0.156], [9.015, 4.627, 2.729], [1.234, 0.405, 4.643], [1.398, 5.996, 1.867], [7.35, 6.982, 7.443], [2.363, 3.325, 0.655], [4.124, 7.146, 6.717], [6.637, 6.147, 3.183], [8.229, 10.429, 5.869], [4.752, 2.435, 2.071], [0.977, 5.9, 4.854], [4.899, 9.655, 7.231], [6.793, 0.567, 2.186], [9.415, 7.307, 9.305], [3.36, 1.546, 3.998], [1.697, 7.675, 7.015], [5.736, 0.921, 4.893], [8.648, 2.437, 1.009], [0.792, 8.714, 4.195], [9.197, 1.319, 3.935], [3.912, 2.643, 9.346], [3.447, 1.75, 6.746], [0.984, 2.849, 5.423], [6.317, 2.822, 10.592], [6.728, 3.025, 3.369], [0.538, 2.668, 2.47], [5.421, 10.394, 10.658], [10.566, 10.757, 2.037], [0.803, 8.666, 0.457], [4.393, 5.851, 9.07]], "Zn": [[4.838, 7.689, 4.901], [0.98, 4.541, 6.28], [1.735, 9.691, 9.29], [10.116, 10.252, 4.072], [0.65, 4.236, 1.392], [5.073, 4.245, 9.992], [8.194, 3.256, 9.978], [1.403, 10.468, 1.144], [5.04, 6.647, 2.104], [7.462, 0.227, 4.077], [5.366, 1.353, 9.734], [5.62, 6.202, 7.469], [7.564, 6.62, 9.54], [4.316, 9.527, 1.412], [6.008, 9.576, 8.846], [9.85, 2.107, 5.531], [9.799, 8.938, 1.565]]}}, "run_times": ["melt and quench on the learned potential PET-MAD-S 1.6 (with VASP's single points, to correct its pressure), 6 runs (103 to 105 atoms): 2,921 to 3,730 s each on 16 vCPUs (AMD EPYC).", "r²SCAN+rVV10 relaxation in VASP, 6 runs (103 to 105 atoms): 684 to 2,176 s each on 16 vCPUs (AMD EPYC, Intel Xeon).", "r²SCAN response to a field in VASP, 4 runs (103 to 105 atoms): 1,875 to 3,191 s each on 16 vCPUs (AMD EPYC, Intel Xeon).", "r²SCAN+rVV10 force constants in VASP, 4 runs (103 to 105 atoms): 1,246 to 1,959 s each on 16 vCPUs (AMD EPYC, Intel Xeon).", "r²SCAN+rVV10 elastic constants in VASP, 6 runs (103 to 105 atoms): 1,833 to 3,417 s each on 16 vCPUs (AMD EPYC, Intel Xeon).", "HSE06 levels in VASP, 4 runs (103 to 105 atoms): 246 to 457 s each on 16 vCPUs (AMD EPYC, Intel Xeon).", "r²SCAN optical spectrum in VASP, 4 runs (103 to 105 atoms): 1,686 to 2,236 s each on 16 vCPUs (AMD EPYC)."]}